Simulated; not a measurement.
{"formula": "Zr4NbN4", "space_group": "I4/m", "property": "orbital make-up of the electronic states", "method": {"name": "r²SCAN, with Löwdin's projections of the states", "program": "our DFT code", "known_error": "In our tests on 61 crystals, our DFT code and VASP agreed within 0.05 eV on a centre and 1 point on a share nine times in ten, but another choice of orbitals often changes a share by 10 to 60% of itself, and typically moves a centre by 0.1 eV, or by 0.3 for an early metal's d and 0.7 for a metal's p."}, "notes": ["Our DFT code projects the states on free atoms' orbitals, made orthogonal by Löwdin's method, and our own script averages over energy, so counts and shares are approximate.", "A shell's centre is the mean energy of the middle 80% of its filled states, over all its element's atoms, and its marks are the means around their 10% and 90% points. Its count includes its share of the bonds, so a formally empty shell has one too.", "What a shell has below the lowest energy that is counted, as in the 2s bands of N, O and F, is left out, so its count can be short.", "Energies are from the Fermi level, and states are counted down to −12 eV. A shell may have gaps between its marks, so its centre is a mean and needn't be a level. Weight in a distant band can pull a mark far out, and the centre too.", "Densities of states are of both spins, and are converged to about 5%, except beside narrow peaks and in dips. Those at the Fermi level are averaged over about 0.1 eV, so beside a steep edge they take in its tail.", "The rest of the states lies in shells that aren't named, such as most elements' outer s, or in no orbital, as between the atoms. Most metals' empty p shells aren't projected on, so their neighbours' counts and shares take in part of that weight."], "values": {"filled_shells": {"Zr 4d": {"electrons_per_atom": 2.6, "centre_eV": -3.55, "lower_mark_eV": -6.4, "upper_mark_eV": -0.6}, "Nb 4d": {"electrons_per_atom": 3.8, "centre_eV": -2.45, "lower_mark_eV": -6.0, "upper_mark_eV": -0.4}, "N 2p": {"electrons_per_atom": 4.1, "centre_eV": -5.24, "lower_mark_eV": -6.6, "upper_mark_eV": -3.7}}, "states_at_the_fermi_level_per_eV_per_atom": 0.33, "mean_states_per_eV_per_atom_in_ranges_from_the_fermi_level": {"−1.5 to 0 eV": 0.4, "−0.3 to 0 eV": 0.34, "0 to 0.3 eV": 0.29, "0 to 1.5 eV": 0.36}, "shares_at_the_fermi_level_percent": {"Zr 4d": 52, "Nb 4d": 30, "N 2p": 13, "the rest": 5}, "states_at_the_fermi_level_per_eV_per_atom_of_its_element": {"Zr 4d": 0.39, "Nb 4d": 0.89, "N 2p": 0.098}}, "structure": {"cell": {"a": 7.113, "c": 4.628}, "sites": [["Zr", "8h", 0.1971, 0.3977, 0], ["Nb", "2a", 0, 0, 0], ["N", "8h", 0.0987, 0.7011, 0]], "relaxed_in": "r²SCAN", "starting_structure": "a calculated one from the Alexandria database"}, "ground_state": {"method": "r²SCAN", "program": "our DFT code", "energy_above_hull_meV_per_atom": 56, "magnetic_order": "none"}, "notes_on_the_results": {"notes": ["Within 1.5 eV of the Fermi level the density of states, per eV and atom and averaged over about 0.1 eV, is highest (0.63) at the upper end of that range. Within 1.5 eV of the Fermi level it is lowest (0.24) at +0.30 eV."]}, "run_times": {"this_property": ["Our DFT code, r²SCAN single point with density of states (9 atoms, 9×9×9 k-mesh, 17×17×17 k-mesh for the density of states): 41 s on 16 vCPUs (Intel Xeon)."]}}